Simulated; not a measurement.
{"formula": "Sc8C3O", "space_group": "R-3m", "property": "Bader charges", "method": {"name": "r²SCAN, with Bader's analysis of the density", "program": "our DFT code", "known_error": "In our tests on over 100 crystals, our DFT code's and VASP's mean charges of an element differed by 0.01 e in the median, and by about 0.3 e at most, in perchlorates, where our DFT code's match a calculation with all the electrons."}, "notes": ["Sites are numbered by element in the order of the structure's list, and are given only where an element's atoms differ by 0.05 e or more.", "A Bader charge is not an oxidation state: in a salt it's usually smaller, and in an alloy it also counts how the atoms share the space.", "Our own script averages the atoms' charges, and gives any maximum of the density on a bond between two like atoms of a non-metal or metalloid to those atoms.", "Electrons between the atoms, as in an electride, count as an atom's unless the density has a maximum there."], "values": {"mean_charges_e": {"Sc": 1.39, "C": -2.37, "O": -1.56}, "charges_of_unlike_sites_e": {"Sc1": 1.46, "Sc2": 1.37}, "mean_basin_volumes_Å3": {"Sc": 13.7, "C": 18.5, "O": 13.5}, "electrons_outside_the_atoms_per_formula_unit": 2.46}, "structure": {"cell": {"a": 6.583, "c": 16.274}, "sites": [["Sc", "6c", 0, 0, 0.244], ["Sc", "18h", 0.1649, 0.8351, 0.0906], ["C", "9d", 0.5, 0, 0.5], ["O", "3b", 0, 0, 0.5]], "relaxed_in": "r²SCAN", "starting_structure": "a calculated one from the Alexandria database"}, "ground_state": {"method": "r²SCAN", "program": "our DFT code", "energy_above_hull_meV_per_atom": 8, "magnetic_order": "none"}, "notes_on_the_results": {"notes": ["The density has maxima away from the nuclei, whose 2.46 electrons per formula unit belong to no atom.", "The basins leave out 12% of the cell, where the density is under 0.001 electrons per bohr³ or belongs to no atom."]}, "run_times": {"this_property": ["Our DFT code, r²SCAN single point with Bader charges (12 atoms, 432 k-points): 28 s on 4 vCPUs (AMD EPYC)."]}}